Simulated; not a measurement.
{"formula": "Gd2CCl", "space_group": "R-3m", "property": "magnetic moments under pressure", "method": {"name": "r²SCAN, from cells of slightly less and more volume with the shape and atoms relaxed, at 0 K", "program": "dft", "known_error": "In our tests of r²SCAN on three strongly magnetic metals, the net moment's fall with pressure was within 12% of the measured one in two of them, but three times too small in YFe₂, and in 29 crystals whose d ln m/d ln V was 1 or more, another meta-GGA found no magnetic order in half, and typically differed by a factor of two in the rest."}, "notes": ["The remaining notes are on the crystal's structure and ground state.", "r²SCAN can choose the wrong magnetic order in a metal."], "caution": "The crystal's structure or ground state is in some doubt; see the notes after the results.", "structure": {"cell": {"a": 3.698, "c": 20.541}, "sites": [["Gd", "6c", 0, 0, 0.2705], ["C", "3a", 0, 0, 0], ["Cl", "3b", 0, 0, 0.5]], "relaxed_in": "r²SCAN", "starting_structure": "a calculated one from the Materials Project"}, "values": {"log_moment_slope_with_log_volume": 0.16, "hydrostatic_bulk_modulus_GPa": 69.6}, "ground_state": {"method": "r²SCAN", "program": "dft", "energy_above_hull_meV_per_atom": 0, "magnetic_order": "ferromagnetic", "kind_of_order_is_decided_in_this_method": false}, "notes_on_the_results": {"notes": ["With 2% less and more volume (steps of 0.02 in ln V), and the shape and atoms relaxed, in the same magnetic order, the pressure changes by +1.45 and −1.33 GPa, which is a bulk modulus of 69.6 GPa. Each 1% of volume changes a by 0.28% and c by 0.44%.", "The integral of the spin density's size, which is 3.76 μB per atom, changes by −0.35% when squeezed and by +0.31% when stretched, so d ln m/d ln V is 0.16. The net moment changes by −0.045 and +0.039 μB per formula unit.", "The remaining notes are on the crystal's structure and ground state.", "The magnetic order is undecided, since the lowest states are too close to rank with confidence."]}, "run_times": {"this_property": ["r²SCAN relaxation in a fixed cell, 5 runs (4 atoms, 2,916 k-points, spin-polarised): from 17 s to 22 s (both of those: 3 steps) on 16 vCPUs (AMD EPYC), summing to 96 s."]}}